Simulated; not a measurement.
{"formula": "C20H16Cl2N4O8Pt", "space_group": "P-1", "property": "refractive index and optical absorption", "method": {"name": "r²SCAN+rVV10 by independent particles, moved to HSE06's gap, without excitons, local fields, phonons or spin–orbit coupling", "program": "dft", "known_error": "In our tests on three crystals of molecules or rare-gas atoms the refractive index was 6 to 9% too high, partly because their relaxed cells are denser than the measured ones."}, "notes": ["If p, d or f levels of Pt form a band edge, spin–orbit coupling mixes them, which can brighten a weak or forbidden transition, though not one that parity forbids, and can shrink the spread between polarisations.", "If this gap lies between the filled and the empty d levels of Pt, excitations within that shell can absorb light far below it.", "The onsets rest on HSE06's gap, which is too narrow in such crystals, and leave out excitons, which lower a real edge and so take back much of that error, or reverse it. In our two tests, that gap lay 0.3 and 0.4 eV above the measured edge of absorption.", "Coordinates of k are in the reciprocal axes of the conventional cell.", "The remaining notes are on the crystal's structure and ground state.", "In a crystal of molecules, the gap in r²SCAN+rVV10 was typically 35 to 45% narrower than by G₀W₀ in our tests.", "With spin–orbit coupling a gap in r²SCAN+rVV10 is usually too narrow, so it needn't be nearer the real one than the gap without."], "structure": {"cell": {"a": 7.684, "b": 8.562, "c": 9.003, "alpha": 73.1, "beta": 86.58, "gamma": 64.17}, "sites": [["N", "2i", 0.1041, 0.8888, 0.8245], ["N", "2i", 0.1983, 0.0952, 0.925], ["H", "2i", 0.0325, 0.6729, 0.8895], ["H", "2i", 0.1133, 0.5963, 0.6424], ["H", "2i", 0.2481, 0.772, 0.4395], ["H", "2i", 0.247, 0.1549, 0.121], ["H", "2i", 0.307, 0.0147, 0.498], ["H", "2i", 0.3766, 0.188, 0.5769], ["H", "2i", 0.4429, 0.3131, 0.9925], ["H", "2i", 0.4989, 0.3419, 0.7124], ["Pt", "1a", 0, 0, 0], ["C", "2i", 0.0857, 0.7504, 0.7979], ["C", "2i", 0.1358, 0.7059, 0.6602], ["C", "2i", 0.1912, 0.9769, 0.7202], ["C", "2i", 0.2119, 0.8036, 0.5485], ["C", "2i", 0.2435, 0.9384, 0.5804], ["C", "2i", 0.2437, 0.0943, 0.777], ["C", "2i", 0.2748, 0.1674, 0.0002], ["C", "2i", 0.3503, 0.1834, 0.6971], ["C", "2i", 0.3861, 0.2543, 0.928], ["C", "2i", 0.4191, 0.2676, 0.7726], ["O", "2i", 0.092, 0.5275, 0.1622], ["O", "2i", 0.2521, 0.5154, 0.3855], ["O", "2i", 0.3311, 0.247, 0.3153], ["O", "2i", 0.4223, 0.4717, 0.1617], ["Cl", "2i", 0.2744, 0.4417, 0.2558]], "relaxed_in": "r²SCAN+rVV10", "starting_structure": "a measured one from the Crystallography Open Database"}, "values": {"refractive_index_at_long_wavelengths": 1.9, "electronic_permittivity": 3.59, "refractive_index_at_589_nm": 1.98, "refractive_index_at_589_nm_by_polarisation": {"at 54° from a": 1.61, "at 38° from c": 2.07, "at 24° from b": 2.22}, "birefringence_at_long_wavelengths": 0.501, "birefringence_at_589_nm": 0.611, "abbe_number": 13, "onset_of_direct_absorption_at_1_per_μm_eV": 3.54, "onset_above_band_gap_eV": 0.1, "onset_of_direct_absorption_at_10_per_μm_eV": 3.59, "direct_absorption_at_589_nm_per_μm": 0, "efficiency_of_an_ideal_solar_cell_0.5_μm_thick_by_direct_absorption_percent": 1.1}, "ground_state": {"method": "r²SCAN+rVV10", "program": "dft", "energy_above_hull_meV_per_atom": 545, "magnetic_order": "none"}, "notes_on_the_results": {"notes": ["Every transition is moved up by 0.75 eV, which makes the least direct gap 3.54 eV, as in HSE06. The band gap in HSE06 is 3.44 eV, and without phonons nothing is absorbed between the two.", "The transition across r²SCAN+rVV10's least direct gap, at the zone-boundary point k = (0.5, 0.5, 0), is weak: its Kane energy 2|p|²/m is 0.39 eV, as a mean over polarisations. The first transition at that point whose mean Kane energy is 1 eV or more lies 0.77 eV higher. But absorption is strong just above that gap, so the transition across the least direct gap doesn't describe the edge.", "Some polarisation reaches 1 per μm at 3.54 eV, and at 3.83 eV all of them do, a spread of 0.29 eV. The first polarisation lies at 19° from b and the last at 44° from a, 84° apart.", "Up to 11 eV, the mean ε₂, smoothed by 0.1 eV, has 6 peaks, of which the lowest in energy and the most prominent are 5.3 at 4.2 eV, 2.7 at 6.9 eV, 2.3 at 7.7 eV and 2.5 at 9.6 eV.", "Spin–orbit coupling, which is left out, narrows the band gap by 0.06 eV, but hardly changes the least direct one."]}, "run_times": {"this_property": ["HSE06 single point with band energies (51 atoms, 3×3×3 k-mesh, bands at 7 k-points): 21 s on 32 vCPUs (AMD EPYC).", "r²SCAN+rVV10 single point with independent-particle optics (51 atoms, 48 k-points, 227 bands, k·p interpolation between the k-points): 1.9 min on 16 vCPUs (Intel Xeon).", "r²SCAN+rVV10 single point with independent-particle optics (51 atoms, 48 k-points, 1 k-point for the optics, 77 empty bands): 29 s on 16 vCPUs (Intel Xeon).", "Together these used 50 vCPU-minutes."]}}